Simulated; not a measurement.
{"formula": "NaErS2", "space_group": "R-3m", "property": "point defect", "of": {"defect": "Fe on Er's site"}, "method": {"name": "DD-RSH-CAM supercell at one k-point, with the atoms held where r²SCAN left them after a search in PBEsol, and corrected for its size", "program": "VASP 6.6.1, with our DFT code for the band gap and the permittivities, and pydefect 0.10.1 for the correction", "known_error": "Only four levels of V to Ni in semiconductors were checked, which were 0.5 eV from measured ones on average and up to 1.2."}, "notes": ["Charges from +3 to −3 were calculated, in a supercell of 48 atoms whose images lie 10.5 Å apart. There, at one mean-value k-point, away from Γ, VASP relaxed 40 defect structures with PBEsol, and then, with r²SCAN, the best at each charge that the defect held. A relaxation stops, often at its first step in the second functional, once it is predicted to gain under 4 meV more in the first or 8 meV in the second, and that gain is counted. One that runs out of steps may have up to 50 meV left. The size correction (after Kumagai and Oba) uses a static permittivity of 8.4 to 14.3 by axis.", "Where Fe has a partly filled d or f shell, its levels are less sure, since its structures and spins come from semilocal functionals, and a hybrid too can misplace such a shell.", "Only the nearest neighbours are listed, so longer bonds may be left out.", "The remaining notes are on the crystal's structure and ground state.", "Er is calculated as trivalent, with its 4f electrons held in the core, so their moment and levels are left out. Its PAW file is pslibrary's, regenerated with an added f projector that was set by agreement with VASP.", "The gap in r²SCAN is usually too narrow, but the 4f levels that are left out, above all Pr's and Tb's, can really lie inside a wide gap, and make the real one narrower still."], "caution": "Some of these results are doubtful; see the notes after them.", "values": {"host_band_gap_eV": 3.93, "stable_charges": [1, 0, -1], "transition_levels": [{"charges": "+1/0", "above_valence_band_eV": 0.04, "below_conduction_band_eV": 3.89}, {"charges": "0/-1", "above_valence_band_eV": 1.84, "below_conduction_band_eV": 2.09}]}, "structure": {"cell": {"a": 3.931, "c": 19.821}, "sites": [["Na", "3a", 0, 0, 0], ["Er", "3b", 0, 0, 0.5], ["S", "6c", 0, 0, 0.2421]], "relaxed_in": "r²SCAN", "starting_structure": "a measured one from the Crystallography Open Database"}, "ground_state": {"method": "r²SCAN", "program": "our DFT code", "energy_above_hull_meV_per_atom": 0, "magnetic_order_without_4f_moments": "none"}, "notes_on_the_results": {"notes": ["VASP then ran DD-RSH-CAM on seven of the defect's structures and on the perfect cell, with the atoms held. Those are the states that were stable in r²SCAN or might become so, with any other spin that lay lowest in PBEsol but that neither of the two could hold, and the hybrid hasn't tested any other charge. The valence-band top is the perfect cell's highest level, moved by r²SCAN's step from its k-point to the true top, and the gap of 3.9 eV is DD-RSH-CAM's by our DFT code. The 4f electrons of Er are held in the core, so any band edge, level or trapping that they would bring is left out. DD-RSH-CAM's share of exact exchange falls from 100% at short range to 21% at long range, which is the inverse of the crystal's electronic permittivity, and is half way between at 0.4 Å.", "As the Fermi level rises through the gap, the defect's charge goes from +1 to 0, then −1. (+1/0) lies 0.04 eV above the valence-band top and 3.89 eV below the conduction-band bottom. (0/−1) lies 1.84 eV above the valence-band top and 2.09 eV below the conduction-band bottom.", "Counting from the valence-band top, the study from r²SCAN's energies, in HSE06's gap of 3.3 eV, has (+2/+1) at 0.13 eV; (+1/0) at 0.39 eV; (0/−1) at 1.76 eV. That puts (+2/+1) 3.13 eV, (+1/0) 2.87 eV and (0/−1) 1.49 eV below HSE06's conduction-band bottom.", "At a charge of −1, with four unpaired electrons and 98% of the atoms' spin on one Fe, it has 6 S at 2.61 to 2.67 Å, where Er had 6 S at 2.72 Å. At a charge of 0, with five unpaired electrons and 91% of the atoms' spin on one Fe, it has 6 S at 2.56 Å, where Er had 6 S at 2.72 Å. At a charge of +1, with four unpaired electrons and 88% of the atoms' spin on one Fe, it has 6 S at 2.38 to 2.70 Å, where Er had 6 S at 2.72 Å.", "In DD-RSH-CAM some of the charge is in a band at a charge of +3 and −3, so those are left out.", "The level (+1/0) lies so near the valence-band top that the charge +1 may not be stable.", "The remaining notes are on the crystal's structure and ground state.", "Learned potentials relaxed some other structures of this formula and put them higher, and DFT didn't calculate them, so one may still be lower."]}, "run_times": {"this_property": ["Our DFT code, r²SCAN DFPT permittivity and Born charges with their ground state (4 atoms, 108 k-points, 256-point k-mesh for the field's response in a reduced basis, 400-point k-mesh for the sum of the electric susceptibility): 55 s on 4 vCPUs (AMD EPYC).", "Our DFT code, RPA@r²SCAN dielectric matrix at one q-point with its ground state (4 atoms, 4 k-points, 794 empty bands, 150 eV screening cutoff): 9 s on 4 vCPUs (Intel Xeon).", "Our DFT code, DD-RSH-CAM single point (4 atoms, 108 k-points): 23 s on 16 vCPUs (Intel Xeon).", "Our DFT code, DD-RSH-CAM's screened stand-in single point with band energies (4 atoms, 108 k-points, bands at 1 k-point): 23 s on 16 vCPUs (Intel Xeon).", "Our DFT code, r²SCAN single point (4 atoms, 108 k-points): 6 s on 4 vCPUs (Intel Xeon).", "Our DFT code, HSE06 single point with band energies (4 atoms, 108 k-points, bands at 1 k-point): 15 s on 16 vCPUs (Intel Xeon).", "Our DFT code, r²SCAN single point with band energies (4 atoms, 256 k-points, bands at 4 k-points): 7 s on 4 vCPUs (Intel Xeon).", "Our DFT code, r²SCAN DFPT Γ-point phonons, permittivity and Born charges with their ground state (4 atoms, 108 k-points, 256-point k-mesh for the field's response in a reduced basis, 400-point k-mesh for the sum of the electric susceptibility): 86 s on 4 vCPUs (AMD EPYC).", "pydefect, finite-size charge corrections, 49 runs: 2 to 4 s each on 4 vCPUs (AMD EPYC), summing to 1.8 min.", "Its runs, timed or not, include those on the perfect crystal, and the semilocal search for the defect's structures."]}}